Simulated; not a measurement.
{"formula": "Ca2GeB2O7", "space_group": "P-42_1m", "property": "band gap", "method": {"name": "HSE06, without phonons or spin–orbit coupling, but for the values that name the coupling", "program": "dft"}, "structure": {"cell": {"a": 7.247, "c": 4.814}, "sites": [["Ca", "4e", 0.1595, 0.6595, 0.4907], ["Ge", "2a", 0, 0, 0], ["B", "4e", 0.3687, 0.8687, 0.0459], ["O", "2c", 0, 0.5, 0.838], ["O", "4e", 0.355, 0.855, 0.76], ["O", "8f", 0.0792, 0.1851, 0.7978]], "relaxed_in": "r²SCAN", "starting_structure": "a guess, made by putting other elements into another crystal's structure, and relaxing or resizing it with learned potentials"}, "values": {"band_gap_eV": 6.45, "gap_type": "indirect", "valence_top_at": "Z", "conduction_bottom_at": "Γ", "least_direct_gap_eV": 6.58, "least_direct_gap_at": "Γ", "band_gap_with_spin_orbit_eV": 6.45}, "ground_state": {"method": "r²SCAN", "program": "dft", "energy_above_hull_meV_per_atom": 0, "band_gap_eV": 5.28, "magnetic_order": "none"}, "notes_on_the_results": {"notes": ["Spin–orbit coupling doesn't change the gap in r²SCAN on this structure, and so is taken not to change HSE06's."], "on_the_method": {"known_error": "In our tests on 19 crystals other than halides to which it gave over 6 eV, HSE06 missed the measured gap, mostly an edge of absorption, by 0.65 eV on average, and was usually too narrow."}}, "run_times": {"this_property": ["HSE06 single point with band energies (24 atoms, 36 k-points, bands at 4 k-points): 29 s on 16 vCPUs (AMD EPYC).", "r²SCAN+SOC single point with band energies (24 atoms, 48 k-points, with a search for the band edges over many further k-points): 78 s on 16 vCPUs (AMD EPYC).", "Together these used 29 vCPU-minutes.", "Of these, the runs added for a study of the band edges with spin–orbit coupling (methods run: r²SCAN+SOC) used 21 vCPU-minutes.", "A calculation may also rest on runs that weren't added for it."]}}